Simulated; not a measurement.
{"formula": "Mn4Zn5Ga2", "space_group": "P2/m", "property": "relaxed structure and formation energy", "method": {"name": "r²SCAN", "program": "dft", "known_error": "On magnetic metals in our tests, it missed measured formation enthalpies by 0.08 eV per atom and volumes by 2% on average. Its competing phases and elements may have used any of our builds. Put on one zero, their energies agreed within 0.13 meV per atom in nine of ten, but about one magnetic run in fifty ended in another state."}, "notes": ["A learned potential took the relaxation's first steps, and DFT finished it. No distortion of lower symmetry was looked for, except any that an order of spins or orbitals brings, so the crystal may be unstable against one.", "The hull is built from a list of measured and predicted phases of these elements, in the same method. Most of those were relaxed by a learned potential and then loosely by DFT, which in a few left the potential's cell as it was.", "In our tests the cohesive energies of 22 transition metals missed by 0.4 eV per atom on average, and a compound carries its elements' errors in proportion.", "The states at the Fermi level are averaged over about 0.1 eV.", "A label such as Mn1 counts that element's sites, in the structure's order.", "The formation energy is relative to antiferromagnetic δ-Mn (lower in r²SCAN than its usual form), hcp Zn and α-Ga.", "Our list of phases has no other structure of this formula, so none was compared.", "r²SCAN can give a metal moments that are too large, or that the real one lacks, and can choose the wrong order.", "r²SCAN's large moments on Mn made several metals' volumes over 5% too large in our tests."], "structure": {"cell": {"a": 6.699, "b": 2.786, "c": 8.657, "beta": 95.5}, "sites": [["Mn", "2m", 0.2136, 0, 0.559], ["Mn", "2m", 0.3331, 0, 0.1071], ["Zn", "1b", 0, 0.5, 0], ["Zn", "2n", 0.0545, 0.5, 0.2972], ["Zn", "2n", 0.3102, 0.5, 0.8409], ["Ga", "2n", 0.435, 0.5, 0.3594]], "relaxed_in": "r²SCAN", "before_relaxation": {"source": "a calculated one from the Alexandria database", "space_group": "P2/m", "cell": {"a": 6.669, "b": 2.73, "c": 8.619, "beta": 94.95}, "sites": [["Mn", "2m", 0.2211, 0, 0.5579], ["Mn", "2m", 0.3349, 0, 0.1099], ["Zn", "1b", 0, 0.5, 0], ["Zn", "2n", 0.0512, 0.5, 0.3045], ["Zn", "2n", 0.3144, 0.5, 0.8456], ["Ga", "2n", 0.4333, 0.5, 0.3588]]}}, "values": {"formation_energy_eV_per_atom": -0.087, "energy_above_hull_meV_per_atom": 64, "cohesive_energy_eV_per_atom": 2.45, "band_gap_eV": 0.0, "states_at_fermi_level_per_eV_per_atom": 0.48, "unenhanced_sommerfeld_coefficient_mJ_per_K2_per_mol_of_atoms": 1.13, "density_g_per_cm3": 7.08, "volume_Å3_per_atom": 14.62, "magnetic_order": "antiferromagnetic", "kind_of_order_is_decided_in_this_method": true, "net_moment_μB_per_formula_unit": 0.0, "dimensions_of_bonding": 3, "is_polar": false, "nearest_neighbours_Å": {"Ga–Ga": 2.51, "Zn–Ga": 2.55, "Zn–Zn": 2.56, "Mn–Ga": 2.63, "Mn–Zn": 2.67}, "neighbours": {"Mn1": "6 Zn (2 at 2.67, 2 at 2.78 and 2 at 2.83 Å), 4 Ga (2 at 2.76 and 2 at 2.77 Å) and 3 Mn (2 at 2.79 and 1 at 2.94 Å)", "Mn2": "2 Ga at 2.63 Å, 8 Zn at 2.68 to 2.95 Å and 3 Mn (2 at 2.79 and 1 at 3.04 Å)", "Zn1": "6 Zn (2 at 2.56, 2 at 2.60 and 2 at 2.79 Å) and 4 Mn at 2.72 Å", "Zn2": "1 Ga at 2.55 Å, 4 Zn (1 at 2.56, 1 at 2.62 and 2 at 2.79 Å) and 6 Mn (2 at 2.67, 2 at 2.78 and 2 at 2.95 Å)", "Zn3": "1 Ga at 2.55 Å, 4 Zn (1 at 2.60, 1 at 2.62 and 2 at 2.79 Å) and 6 Mn (2 at 2.68, 2 at 2.77 and 2 at 2.83 Å)", "Ga": "3 Ga (1 at 2.51 and 2 at 2.79 Å), 2 Zn at 2.55 Å and 6 Mn (2 at 2.63, 2 at 2.76 and 2 at 2.77 Å)"}, "lowest_mixture_of_other_formulas": [{"formula": "MnGa", "space_group": "P4/mmm", "share_of_atoms": 0.364, "formation_energy_eV_per_atom": -0.236, "structure_is_from": "the Materials Project"}, {"formula": "MnZn3", "space_group": "Pm-3m", "share_of_atoms": 0.364, "formation_energy_eV_per_atom": -0.101, "structure_is_from": "the Materials Project"}, {"formula": "MnZn2", "space_group": "P6_3/mmc", "share_of_atoms": 0.273, "formation_energy_eV_per_atom": -0.105, "structure_is_by_analogy": true}], "energy_above_that_mixture_meV_per_atom": 64}, "run_times": {"relaxation_and_ground_state": ["The learned potential PET-OMat, first guess at the structure, which DFT may not use (11 atoms): 8 s on 4 vCPUs (Intel Xeon).", "r²SCAN single point (11 atoms, 60 k-points, spin-polarised): 25 s on 4 vCPUs (Intel Xeon).", "r²SCAN single point, 42 runs (spin-polarised): from 8 s (11 atoms, 280 k-points, light settings) to 43 s (11 atoms, 540 k-points) on 16 vCPUs, summing to 14 min.", "r²SCAN relaxation, 6 runs (spin-polarised): from 22 s (22 atoms, 126 k-points, 5 steps) to 48 s (22 atoms, 144 k-points, 6 steps) on 16 vCPUs, summing to 3.4 min.", "r²SCAN single point with band energies (22 atoms, 300 k-points, bands at 223 k-points, spin-polarised): 60 s on 16 vCPUs (AMD EPYC).", "Together these used 4.9 vCPU-hours."]}}